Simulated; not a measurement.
{"formula": "CaZn(SO4)2", "space_group": "C2/m", "property": "lattice thermal conductivity", "of": {"temperature_K": 300}, "method": {"name": "harmonic phonons by finite displacements in r²SCAN", "program": "Our DFT code for the forces and phonopy 4.13 for the interpolation, with our own scripts for the force constants and sums", "known_error": "In our tests of r²SCAN, 11 of 136 crystals with a measured structure had an imaginary mode, and in 7 crystals whose lowest mode was at 20i to 73i cm⁻¹, VASP's lay within 9 cm⁻¹ of it."}, "notes": ["Wavevectors q are in the reciprocal axes of the conventional cell.", "The remaining notes are on the crystal's structure and ground state.", "The gap in r²SCAN is typically 20 to 30% too narrow, by our tests."], "caution": "Some of these results are doubtful; see the notes after them.", "values": {"conductivity_W_per_m_K": null}, "structure": {"cell": {"a": 7.987, "b": 5.249, "c": 7.062, "beta": 92.79}, "sites": [["Ca", "2a", 0, 0, 0], ["Zn", "2c", 0, 0, 0.5], ["S", "4i", 0.3626, 0, 0.7288], ["O", "4i", 0.2468, 0, 0.5628], ["O", "4i", 0.2806, 0, 0.9106], ["O", "8j", 0.0287, 0.2682, 0.276]], "relaxed_in": "r²SCAN", "starting_structure": "a calculated one, made by putting other elements into a structure from the Materials Project or the Crystallography Open Database and relaxing it with the learned potential PET-OMat"}, "ground_state": {"method": "r²SCAN", "program": "our DFT code", "energy_above_hull_meV_per_atom": 16, "magnetic_order": "none"}, "notes_on_the_results": {"notes": ["No conductivity was calculated, since the Boltzmann equation needs every phonon to be real.", "There are imaginary modes at 3 of the 6 wavevectors that were calculated. The lowest calculated mode is 66i cm⁻¹ at q = (0, 0, 1/2). It has 68% of its kinetic energy on O and 32% on Ca. So the crystal would distort at 0 K, unless zero-point motion prevents it. Heat can make such a structure stable, which harmonic phonons can't show."]}, "run_times": {"this_property": ["Our DFT code, r²SCAN single point, 27 runs (12 atoms, 128 k-points): 14 to 20 s each on 4 vCPUs (AMD EPYC), summing to 8.2 min.", "Our DFT code, r²SCAN single point, 74 runs (24 atoms, 64 k-points): 8 to 18 s each on 16 vCPUs (AMD EPYC), summing to 14 min.", "Our DFT code, r²SCAN DFPT permittivity and Born charges with their ground state (12 atoms, 60 k-points, further k-points of its own for the field's response): 14 s on 16 vCPUs (AMD EPYC).", "phonopy, phonon spectrum and thermal properties from given force constants (12 atoms): 10 s on 4 vCPUs (Intel Xeon).", "phonopy, phonon density of states from given force constants (12 atoms): 5 s on 4 vCPUs (Intel Xeon).", "Together these used 4.4 vCPU-hours."]}}